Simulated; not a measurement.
{"formula": "CrF4", "space_group": "P4_2/mnm", "property": "band gap", "method": {"name": "HSE06, without phonons or spin–orbit coupling", "program": "dft", "known_error": "In our tests on 44 magnetic insulators of 3d metals, HSE06 missed the measured gap, mostly an edge of absorption, by 0.7 eV on average, and was usually too wide."}, "notes": ["Whether the gap is direct is judged in the zone of the magnetic cell, which is twice as large as the crystal's primitive cell and folds its bands.", "Excitations within a partly filled d shell can absorb light far below this gap.", "The remaining notes are on the crystal's structure and ground state.", "A real form can lie above another if it is made at high pressure or temperature. DFT can also misrank two forms, as r²SCAN puts rutile above anatase, and hcp Co above bcc.", "r²SCAN+U+rVV10 can choose the wrong magnetic order, or give one to a crystal that really has none."], "caution": "The crystal's structure or ground state is in some doubt; see the notes after the results.", "structure": {"cell": {"a": 7.936, "c": 3.78}, "sites": [["Cr", "4f", 0.1388, 0.1388, 0], ["F", "4g", 0.1029, 0.8971, 0], ["F", "4g", 0.3695, 0.6305, 0], ["F", "8i", 0.1122, 0.3511, 0]], "relaxed_in": "r²SCAN+U+rVV10 (U = 1 eV on Cr)", "starting_structure": "a calculated one from the Materials Project"}, "values": {"band_gap_eV": 3.49, "gap_type": "direct", "least_direct_gap_eV": 3.49, "sizes_of_the_largest_moments_within_atomic_spheres_μB": {"Cr": 1.56}}, "ground_state": {"method": "r²SCAN+U+rVV10", "program": "dft", "energy_above_hull_meV_per_atom": 10, "band_gap_eV": 1.5, "magnetic_order": "antiferromagnetic"}, "notes_on_the_results": {"notes": ["The remaining notes are on the crystal's structure and ground state.", "The crystal lies 10 meV per atom above another structure of this formula, a measured one (COD 1535142) in space group C2/c."]}, "run_times": {"this_property": ["HSE06 single point with band energies (40 atoms, 3×3×3 k-mesh, bands at 2 k-points, spin-polarised): 94 s on 32 vCPUs (AMD EPYC)."]}}